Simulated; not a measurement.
{"formula": "CsI", "space_group": "Pm-3m", "property": "the elastic constants, and the bulk, shear and Young's moduli, in a hybrid", "method": {"name": "small strains in a hybrid, starting from the crystal as relaxed in B3LYP", "program": "dft", "run_in": "B3LYP", "as_run": ["The DFT code strained the relaxed crystal in B3LYP. Its stresses are corrected for a coarse k-mesh by runs of r²SCAN."], "in_general": "The crystal is strained slightly along each independent direction, in the hybrid that relaxed it and its own magnetic order. Each cell's atoms are relaxed on a coarse k-mesh, and r²SCAN's change of stress on a fine one corrects for that, except in a magnetic or correlated insulator, or where a strain nearly closes r²SCAN's gap. The moduli are Hill's means at 0 K. The DFT code relaxes the crystal and each strained cell's atoms, and gives the stresses. Our own scripts combine them and fit the constants."}, "notes": ["The DFT code strained the relaxed crystal in B3LYP. Its stresses are corrected for a coarse k-mesh by runs of r²SCAN."], "caution": "Some of these results are doubtful; see the notes after them.", "structure": {"cell": {"a": 4.767}, "sites": [["Cs", "1a", 0, 0, 0], ["I", "1b", 0.5, 0.5, 0.5]], "relaxed_in": "B3LYP", "starting_structure": "a measured one from the Crystallography Open Database"}, "values": {"bulk_modulus_in_GPa": 9, "shear_modulus_in_GPa": 4, "Young's_modulus_in_GPa": 11}, "notes_on_the_results": {"notes": ["Elastic constants in GPa (atoms relaxed under strains of about 1%): C₁₁ = 20.0, C₁₂ = 3.1, C₄₄ = 2.6.", "A polycrystal, by Hill's mean: bulk modulus 8.7 GPa, shear modulus 4.3 GPa, Young's modulus 11.0 GPa, Poisson's ratio 0.29. The crystal is so anisotropic that the mean is only a rough guide, since Reuss's and Voigt's bounds put the shear modulus between 3.6 and 4.9 GPa.", "Held at the hybrid's lattice and not its own, and with its atoms relaxed, r²SCAN gives a bulk modulus of 7.0 GPa and a shear modulus of 4.6 GPa."]}, "run_times": {"this_calculation": ["r²SCAN relaxation in a fixed cell for the elastic constants, 3 runs (2 atoms, 256 k-points, 1 step): 5 to 7 s each on 4 vCPUs (AMD EPYC), summing to 17 s.", "B3LYP relaxation in a fixed cell for the elastic constants, 2 runs (2 atoms, 32 k-points, 1 step): 5 to 6 s each on 16 vCPUs (AMD EPYC).", "r²SCAN single point for the elastic constants, 4 runs (2 atoms): from 1 s (32 k-points) to 5 s (256 k-points) on 4 vCPUs (AMD EPYC), summing to 9 s.", "Together these used 4.7 vCPU-minutes."]}}